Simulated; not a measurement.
{"fragment": "SiBr2Cl", "formula": "SiBr2Cl", "face": "NbSi₂(10-12)", "about": "Part of a network of reactions for the thermal atomic layer deposition of NbSi2 on itself. The slab was cut from the crystal at rev-vdW-DF2's lattice (a = 4.810, c = 6.607 Å), and is 7.6 Å thick, with its lowest 52% of atoms held and Si outermost. In rev-vdW-DF2 it had the lowest surface energy, by only 1 to 3%, of 24 endings of 6 low-index faces that aren't polar, each in its smallest cell, at chemical potentials midway between those of the film's equilibria with its two neighbouring solids. In rev-vdW-DF2's tests of this slab with Cl, CO and an adatom, a finer k-mesh than the energies' moved an energy of adsorption by up to 0.006 eV (0.5%), a wider cell (where the site was the same) by 0.01 eV (1.0%), and more held layers by 0.03 eV (2.5%), where the percentages are of those energies' mean size.", "method": "Plane-wave PAW DFT. rev-vdW-DF2 made the structures and vibrations, from starts that learned potentials proposed, and r²SCAN+rVV10, optB88-vdW and RPBE are single points on those structures. optB88-vdW is close kin to rev-vdW-DF2, so their agreement shows little, and RPBE has no dispersion, so it binds large fragments too weakly. A star marks what is adsorbed. Each fragment is alone in its cell on a clean face, where a film that grows is crowded and rough. Energies are electronic, with no zero-point energy unless they say so. The slab is Nb27Si60, with its lowest 45 atoms held, in a cell of 1.53 nm² by 25 Å, with a dipole correction. Its k-mesh is 2×2 shifted for structures and 3×3 shifted for energies, which are extrapolated from a Gaussian smearing of 0.2 eV. Each energy had a search for lower electronic states. rev-vdW-DF2's also tested for a magnet, and the other methods have spin only where it found one. Free molecules and solids were relaxed in rev-vdW-DF2 too, in cells and meshes of their own, and each method has one cutoff for them and the slab. Atoms count as bonded within 1.22 times the sum of their covalent radii plus 0.1 Å, and hollows of different stacking aren't told apart. Wavenumbers are with the slab held still, so by the reduced mass the stretch of a bond to one of its atoms is too low, by up to about half where that atom is much the lighter.", "search": "The learned potential PET-MAD relaxed 112 starts, which were made by docking it at random sites. It then tried 64 changes to the lowest. Another learned potential relaxed 144 more starts. DFT relaxed 5 of the proposed structures.", "known_errors": ["Against 9 binding energies of H, O and small molecules on Ru, Rh and Ir, derived from measurements, the mean absolute error was 0.33 eV (29% of the mean size) in rev-vdW-DF2, 0.49 (43%) in r²SCAN+rVV10, 0.33 (29%) in optB88-vdW and 0.29 (25%) in RPBE. In rev-vdW-DF2, all of them were too strong. RPBE's error is mostly that of NH₃ and two alkanes, which it binds too weakly or not at all. In rev-vdW-DF2, 7 differences between them of over 0.2 eV (0.61 on average) were 25% off, and 100% had the right sign. So rev-vdW-DF2 missed our pass mark (0.2 eV and 25%, with differences under 50% off and 85% right in sign). Trends between faces are barely tested. No measured case had a halogen, a precursor or a large ligand, or was on Mo or a compound.", "A random 75 early fragments were searched again, about three times as hard and from another seed. In rev-vdW-DF2 that found a state over 0.1 eV lower (3% of a mean formation energy) in 6 of them, by at most 0.8 eV. The larger ones among them had had about 50 to 65 starts on PET-MAD, where later ones have 112."], "first_starts_that_became_something_else_on_PET-MAD": {"SiBrCl* + Br*": 20, "SiBr* + Br* + Cl*": 8, "SiCl* + 2 Br*": 4, "SiBr2* + Cl*": 4}, "formation_energy_eV": {"reaction": "HCl(g) + SiH4(g) + 2 HBr(g) → SiBr2Cl* + 3.5 H2(g)", "rev-vdW-DF2": -3.45, "r²SCAN+rVV10": -3.44, "optB88-vdW": -3.5, "RPBE": -2.19, "range": "1.31 eV, 42% of their mean size (0.06 eV without RPBE)", "signs": "agree"}, "in_rev-vdW-DF2": {"bonded": "Si to 1 Nb; Br to 1 Nb", "bonds_to_the_slab_Å": {"Si2–Nb(s)": [2.58], "Br4–Nb(s)": [2.97]}, "own_bonds_Å": {"Cl1–Si2": 2.1, "Si2–Br3": 2.3, "Si2–Br4": 2.43}, "bader_charge_e": -0.52, "bader_charges_e": {"Cl1": -0.73, "Si2": 1.38, "Br3": -0.62, "Br4": -0.56}, "work_function_eV": {"clean": 4.98, "with_it": 5.21}, "d_band_centre_of_the_bonded_atoms_when_clean_eV": 0.62, "largest_move_of_a_slab_atom_Å": 0.15, "wavenumbers_cm-1": "24 32 43 68 86 98 113 130 185 270 373 476", "structure_Å": "Cl1 0.00 0.00 3.12; Si2 -1.46 -0.67 1.76; Br3 -2.62 -2.15 3.09; Br4 -2.97 1.24 1.78; Nb(s) -1.00 -1.12 -0.73; Nb(s) -2.42 1.79 -1.09"}, "doubts": ["Some of these results are doubtful; see the notes after them."], "notes_on_the_results": {"doubts": ["In DFT 1 of its 5 starts didn't stay whole, and the lowest of those became SiBrCl* + Br*, so this minimum may be a high and short-lived one, whose energy is no guide to how strongly the face binds it."]}, "run_times": ["a search for a fragment's poses with the learned potential PET-MAD (91 atoms): 465 s on 16 vCPUs (AMD EPYC).", "relaxations with a learned potential, and not DFT (91 atoms): 13 s on one shared H100.", "rev-vdW-DF2 relaxation of a slab, 6 runs (87 to 91 atoms): 33 to 601 s each on 16 vCPUs (AMD EPYC, Intel Xeon).", "rev-vdW-DF2 single point on a slab, with a search for lower electronic states, 3 runs (87 to 91 atoms): 16 to 296 s each on 16 vCPUs (AMD EPYC).", "r²SCAN+rVV10 single point on a slab, with a search for lower electronic states, 2 runs (87 to 91 atoms): 89 to 118 s each on 16 vCPUs (AMD EPYC).", "optB88-vdW single point on a slab, with a search for lower electronic states, 2 runs (87 to 91 atoms): 37 to 48 s each on 16 vCPUs (AMD EPYC).", "RPBE single point on a slab, with a search for lower electronic states, 2 runs (87 to 91 atoms): 24 to 98 s each on 16 vCPUs (AMD EPYC, Intel Xeon).", "rev-vdW-DF2 force constants of an adsorbate by finite differences in the DFT code (91 atoms): 780 s on 16 vCPUs (Intel Xeon)."]}